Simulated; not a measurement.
{"formula": "NiPtSi2", "space_group": "P2_1/m", "property": "dilute substitutional solute", "of": {"solute": "P"}, "method": {"name": "r²SCAN supercell, relaxed in a fixed cell and corrected for its strain", "program": "dft", "known_error": "In pure non-magnetic metals, plain r²SCAN missed 22 measured heats of solution by 0.13 eV on average and up to 0.5, 32 changes of volume by 0.6 Å³ and up to 3.8, with transition metals' the worst, and 18 bindings with a vacancy by 0.07 eV and up to 0.2, and all three heats at saturation were 0.3 to 0.7 eV too high; no compound was checked."}, "notes": ["One atom of P took the place of one of Si or Ni or Pt in a supercell of 64 atoms that repeats every 10.5 Å, and the atoms were relaxed in the fixed cell. Each of four unlike sites was calculated.", "No site between the atoms was calculated. Each relaxation kept its starting symmetry, so a lower form with less would have been missed. Zero-point motion and the entropy of vibrations are left out.", "An element's sites are numbered in the order in which the structure lists them.", "The values leave out spin–orbit coupling."], "structure": {"cell": {"a": 5.298, "b": 3.489, "c": 5.858, "beta": 90.32}, "sites": [["Ni", "2e", 0.0045, 0.25, 0.3078], ["Pt", "2e", 0.5011, 0.25, 0.1994], ["Si", "2e", 0.1608, 0.25, 0.918], ["Si", "2e", 0.7023, 0.25, 0.5812]], "relaxed_in": "r²SCAN", "starting_structure": "an ordered model of a disordered alloy, made by putting other elements into a structure from the Materials Project or the Crystallography Open Database and relaxing it with the learned potential PET-OMat"}, "values": {"replaces": "Si", "site": ["Si", "2e", 0.1608, 0.25, 0.918], "heat_of_solution_from_its_element_eV": 0.09, "chemical_potential_of_the_replaced_atom_for_that_heat_from_its_element_eV": -0.37, "heat_of_solution_at_saturation_eV": 0.78, "change_of_volume_Å3_per_solute_atom": 0.2}, "ground_state": {"method": "r²SCAN", "program": "dft", "energy_above_hull_meV_per_atom": 0, "magnetic_order": "none"}, "notes_on_the_results": {"notes": ["Its heat of solution on Si1 is 0.09 eV, counted from black P (space group Cmce; measured enthalpies usually start from red P or else from white P, which lies higher). That is for the growth of the host that favours the solute most, with a chemical potential, counted from the element at 0 K, of −0.37 eV for Si, in equilibrium with solid PtSi from the Materials Project and solid Ni₂Si from the Materials Project. It would be 0.19 eV on Si2, 1.78 eV on Ni and 1.97 eV on Pt, in the growth that favours each. So those differences aren't site preferences. In a growth in which the host is poorest in Si, the P prefers the site of Si1 to that of Ni by 1.99 eV. In a growth in which the host is poorest in Ni, the P prefers the site of Si1 to that of Ni by 1.39 eV. In a growth in which the host is poorest in Pt, the P prefers the site of Si1 to that of Ni by 1.39 eV. At saturation the heat on Si1 is 0.78 eV, with chemical potentials, counted from the elements at 0 K, of −0.69 eV for P and −0.37 eV for Si, in equilibrium with solid PtSi from the Materials Project, solid PtP₂ from the Materials Project and solid Ni₂Si from the Materials Project. The higher that is, the less dissolves.", "Relaxing moves the nearest atoms: 3 Ni by 0.03 Å inwards on average; 3 Pt by under 0.01 Å on average; 2 Si by 0.02 Å outwards on average. By the cell's stress and the host's bulk modulus, each atom of P would hardly change the crystal's volume, by 0.2 Å³. No moment was put on the solute."]}, "run_times": {"this_property": ["Choice of a supercell: 3 s on 16 vCPUs (AMD EPYC).", "r²SCAN single point (8 atoms, 1,440 k-points): 24 s on 4 vCPUs (Intel Xeon 6975P-C).", "r²SCAN single point, 10 runs: from 10 s (8 atoms, 1,440 k-points) to 4.0 min (64 atoms, 180 k-points) on 16 vCPUs (AMD EPYC), summing to 21 min.", "r²SCAN relaxation in a fixed cell, 8 runs (64 atoms, 3×3×3 k-mesh): from 56 s (4 steps) to 2.3 min (5 steps) on 16 vCPUs, summing to 12 min.", "Together these used 8.8 vCPU-hours.", "Its runs, timed or not, include those on the perfect crystal, but not any shared ones behind its elements' energies and its competing phases."]}}